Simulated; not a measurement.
{"formula": "C18H26N6O10", "space_group": "P-1", "property": "spin–orbit splittings at the band edges", "method": {"name": "r²SCAN with spin–orbit coupling", "program": "dft", "known_error": "In our tests on 11 semiconductors with no atom heavier than tellurium, r²SCAN's split-off energies were typically 5% under the measured ones (in Carrier and Wei, arXiv:cond-mat/0403409), while its gaps are usually too narrow, and its spin splittings have had only one test against measurement (Sakano et al., arXiv:1205.3005)."}, "notes": ["The bands, and so the gap, were made self-consistent with spin–orbit coupling, with no atom moved.", "The crystal has an inversion, which with time reversal keeps every level twofold, so no band's spins are split.", "Coordinates of k are in the reciprocal axes of the conventional cell.", "The remaining notes are on the crystal's structure and ground state.", "In a crystal of molecules, the gap in r²SCAN+rVV10 was typically 35 to 45% narrower than by G₀W₀ in our tests."], "structure": {"cell": {"a": 6.989, "b": 6.97, "c": 10.394, "alpha": 97.76, "beta": 93.05, "gamma": 97.36}, "sites": [["C", "2i", 0.0432, 0.3955, 0.1045], ["C", "2i", 0.1209, 0.9526, 0.2752], ["C", "2i", 0.1488, 0.5296, 0.912], ["C", "2i", 0.2551, 0.6325, 0.5313], ["C", "2i", 0.2789, 0.086, 0.3553], ["C", "2i", 0.3108, 0.2665, 0.9958], ["C", "2i", 0.3988, 0.1943, 0.8719], ["C", "2i", 0.4519, 0.7359, 0.5553], ["C", "2i", 0.4577, 0.1713, 0.3252], ["H", "2i", 0.0228, 0.2611, 0.1478], ["H", "2i", 0.0248, 0.2396, 0.917], ["H", "2i", 0.0698, 0.4833, 0.403], ["H", "2i", 0.1499, 0.5022, 0.1659], ["H", "2i", 0.157, 0.1028, 0.5422], ["H", "2i", 0.2044, 0.4942, 0.8174], ["H", "2i", 0.2539, 0.6376, 0.9738], ["H", "2i", 0.2728, 0.1433, 0.0487], ["H", "2i", 0.2886, 0.1024, 0.8036], ["H", "2i", 0.4097, 0.3788, 0.0586], ["H", "2i", 0.4792, 0.3134, 0.7187], ["H", "2i", 0.5068, 0.1029, 0.9002], ["H", "2i", 0.484, 0.8334, 0.7684], ["O", "2i", 0.0151, 0.1257, 0.668], ["O", "2i", 0.1379, 0.9251, 0.1535], ["O", "2i", 0.1434, 0.63, 0.6196], ["O", "2i", 0.2091, 0.5478, 0.4115], ["O", "2i", 0.4907, 0.3506, 0.8138], ["N", "2i", 0.1263, 0.3502, 0.9762], ["N", "2i", 0.2716, 0.1332, 0.4857], ["N", "2i", 0.4316, 0.241, 0.542]], "relaxed_in": "r²SCAN+rVV10", "starting_structure": "a measured one from the Crystallography Open Database"}, "values": {"r²SCAN_gap_without_the_coupling_eV": 3.7, "r²SCAN_gap_with_the_coupling_eV": 3.7, "valence_top_at": "near k = (−0.37, 0.37, 0.29)", "conduction_bottom_at": "zone-boundary point k = (0, 0.5, 0)", "valence_spin_splitting_meV": 0, "valence_spin_splitting_coefficient_α_eV_Å": 0, "conduction_spin_splitting_meV": 0, "conduction_spin_splitting_coefficient_α_eV_Å": 0}, "ground_state": {"method": "r²SCAN+rVV10", "program": "dft", "energy_above_hull_meV_per_atom": 198, "magnetic_order": "none"}, "notes_on_the_results": {"notes": ["Without the coupling, neither edge is a threefold level that lies clear of the other bands, so no split-off energy is given."]}, "run_times": {"this_property": ["r²SCAN single point, 2 runs (60 atoms): 9 s (24 k-points) and 28 s (90 k-points) on 16 vCPUs (Intel Xeon).", "r²SCAN single point with band energies, 3 runs (60 atoms, 24 k-points): from 11 s (bands at 30 k-points) to 31 s (bands at 107 k-points) on 16 vCPUs (Intel Xeon), summing to 62 s.", "r²SCAN+SOC single point with band energies (60 atoms, 24 k-points, with a search for the band edges over many further k-points): 26 s on 16 vCPUs (Intel Xeon).", "Together these used 33 vCPU-minutes."]}}